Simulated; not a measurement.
{"formula": "InCr2F6", "space_group": "C2", "property": "band gap", "method": {"name": "HSE06, without phonons or spin–orbit coupling", "program": "dft", "known_error": "In our tests on 44 magnetic insulators of 3d metals, HSE06 missed the measured gap, mostly an edge of absorption, by 0.7 eV on average, and was usually too wide."}, "notes": ["Whether the gap is direct is judged in the zone of the magnetic cell, which is twice as large as the crystal's primitive cell and folds its bands.", "Excitations within a partly filled d shell can absorb light far below this gap.", "HSE06 with spin–orbit coupling isn't set up here for magnets.", "Spin–orbit coupling, which is left out, may change this gap.", "The remaining notes are on the crystal's structure and ground state.", "r²SCAN+U can choose the wrong magnetic order, or give one to a crystal that really has none."], "caution": "The crystal's structure or ground state is in some doubt; see the notes after the results.", "values": {"band_gap_eV": 3.17, "gap_type": "indirect, but nearly direct", "least_direct_gap_eV": 3.19, "band_gap_with_spin_orbit_eV": null, "sizes_of_the_largest_moments_within_atomic_spheres_μB": {"Cr": 3.16}}, "structure": {"cell": {"a": 5.642, "b": 9.044, "c": 5.865, "beta": 91.29}, "sites": [["In", "2a", 0, 0, 0], ["Cr", "2b", 0, 0.3257, 0.5], ["Cr", "2b", 0, 0.662, 0.5], ["F", "4c", 0.1227, 0.49, 0.6835], ["F", "4c", 0.1374, 0.1841, 0.6997], ["F", "4c", 0.2029, 0.815, 0.6568]], "relaxed_in": "r²SCAN+U (U = 1 eV on Cr)", "starting_structure": "a calculated one from the Alexandria database"}, "ground_state": {"method": "r²SCAN+U", "program": "dft", "energy_above_hull_meV_per_atom": 87, "band_gap_eV": 1.64, "magnetic_order": "antiferromagnetic", "kind_of_order_is_decided_in_this_method": false}, "notes_on_the_results": {"notes": ["The remaining notes are on the crystal's structure and ground state.", "The magnetic order is undecided, since the lowest states are too close to rank with confidence.", "The gap depends on the order: in r²SCAN+U and on the same k-points, another state, with a net moment of 7.0 μB per formula unit, has a gap that is 0.12 eV narrower."]}, "run_times": {"this_property": ["HSE06 single point with band energies (18 atoms, 30 k-points, bands at 5 k-points, spin-polarised): 54 s on 16 vCPUs (AMD EPYC)."]}}